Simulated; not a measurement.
{"formula": "TiCr2AlC2", "space_group": "P6_3/mmc", "property": "magnetic ground state among collinear orders", "method": {"name": "r²SCAN", "program": "dft", "known_error": "On metals of V to Ni other than oxides and halides in our tests, it told rightly whether a magnet has a net moment or is an antiferromagnet in 82 of 96, made strong magnets' net moments 14% too large on average, and gave moments to 13 of 22 that have no magnetic order."}, "notes": ["The moments are spins alone, and a site's is that within a sphere whose radius is about 0.4 of its atom's shortest bond.", "r²SCAN can give a metal moments that are too large, or that the real one lacks, and can choose the wrong order."], "caution": "Some of these results are doubtful; see the notes after them.", "structure": {"cell": {"a": 2.937, "c": 17.888}, "sites": [["Ti", "2a", 0, 0, 0], ["Cr", "4f", "1/3", "2/3", 0.1316], ["Al", "2b", 0, 0, 0.25], ["C", "4f", "1/3", "2/3", 0.5736]], "relaxed_in": "r²SCAN", "starting_structure": "a calculated one from the Materials Cloud three-dimensional crystals database, as copied in the data set Massive Atomic Diversity"}, "values": {"magnetic_order": "antiferromagnetic", "kind_of_order_is_decided_in_this_method": true, "net_moment_μB_per_formula_unit": 0.0, "site_moments_μB": {"Cr": [1.56, -1.56], "C": [0.05, -0.05]}, "list_of_orders": [{"order": "the ground state's order (spins opposed in 2/3 of the Cr–Cr pairs at 2.96 Å, none at 4.28 Å, 1/3 at 4.92 Å and 1/3 at 5.13 Å)", "energy_meV_per_magnetic_atom": -17.1}, {"order": "spins opposed in none of the Cr–Cr pairs at 2.96 Å, none at 4.28 Å, all at 4.92 Å and none at 5.13 Å", "energy_meV_per_magnetic_atom": -6.0}, {"order": "parallel spins", "energy_meV_per_magnetic_atom": 0}, {"order": "spins opposed in 2/3 of the Cr–Cr pairs at 2.96 Å, none at 4.28 Å, 1/3 at 4.92 Å and 2/3 at 5.13 Å", "energy_meV_per_magnetic_atom": 6.9}]}, "ground_state": {"method": "r²SCAN", "program": "dft", "energy_above_hull_meV_per_atom": 0}, "notes_on_the_results": {"notes": ["By their coarse meshes of k-points, the list's energies can be several meV off.", "Spins are opposed in 2/3 of the Cr–Cr pairs at 2.94 Å and in none at 4.23 Å. The spins form (110) layers 1.5 Å apart, two up and two down.", "This is the lowest state found from 16 collinear starts. The list's distances and energies, per Cr, are from rougher runs with fewer k-points, on the structure relaxed from parallel spins. With the two compared states relaxed and with the full k-points, this state lies 38 meV per Cr below parallel spins. The list leaves out further states, from +13.2 up.", "By our own fit to the orders' energies, the couplings compete. So a non-collinear order, which this search leaves out, is likely to be lower.", "In its magnetic order, a distortion shifts atoms by up to 0.01 Å, which is averaged out in the structure that is given."]}}